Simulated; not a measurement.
{"formula": "AlN", "space_group": "P6_3mc", "property": "point defect", "of": {"defect": "Zr on Al's site"}, "method": {"name": "HSE06 supercell at one k-point, with the atoms relaxed from where r²SCAN left them after a search in PBEsol, and corrected for its size, with r²SCAN's changes of energy in a larger supercell of 156 atoms", "program": "VASP 6.6.1, with our DFT code for the band gap and the permittivities, and pydefect 0.10.1 for the correction", "known_error": "Twenty donors' levels were 0.13 eV from measured ones on average, but the eight deeper than 0.1 eV were 0.3 off and the worst 1.2; those tests had no larger supercell and no relaxation in the hybrid. This method failed a later check on impurities of many sorts, though it would have passed without the cases in Ge. It missed 11 of 52 measured levels, and we allowed at most a fifth. With each missed one put at a band edge, it was off by 17% of the gap on average, and a guess of mid-gap by 24%. That leaves out 54 more, which it hadn't settled or hadn't been run for. Of the 33 in hosts other than Ge it missed 2, and was off by 9%, against that guess's 24%."}, "notes": ["Charges from +1 to −3 were calculated, in a supercell of 64 atoms whose images lie 9.6 Å apart. There, at one mean-value k-point, away from Γ, VASP relaxed 20 defect structures with PBEsol, and then, with r²SCAN, the best at each charge that the defect held. A relaxation stops, often at its first step in the second functional, once it is predicted to gain under 4 meV more in the first or 8 meV in the second, and that gain is counted. One that runs out of steps may have up to 50 meV left. The size correction (after Kumagai and Oba) uses a static permittivity of 7.7 to 9.1 by axis.", "Where Zr has a partly filled d or f shell, its levels are less sure, since its starting structures and spins are r²SCAN's, and a hybrid too can misplace such a shell.", "Each charge's spin was chosen in PBEsol, at a k-point that splits degenerate levels, so a higher one may be the true one. Only the nearest neighbours are listed, so longer bonds may be left out.", "The remaining notes are on the crystal's structure and ground state.", "The gap in r²SCAN is typically 20 to 30% too narrow, by our tests."], "caution": "Some of these results are doubtful; see the notes after them.", "values": {"host_band_gap_eV": 5.6, "stable_charges": [1, 0, -1], "transition_levels": [{"charges": "+1/0", "above_valence_band_eV": 4.58, "below_conduction_band_eV": 1.02}, {"charges": "0/-1", "above_valence_band_eV": 5.22, "below_conduction_band_eV": 0.38}], "capture_of_a_carrier": {"charge_before": 0, "captures": "hole", "zero_phonon_line_eV": 4.58, "relaxation_energy_eV": 0.78, "mean_phonon_energy_meV": 80, "huang_rhys_factor": 9.7, "classical_barrier_to_nonradiative_capture_eV": 4.63, "emission_peak_if_radiative_eV": 3.8, "emission_width_at_300_K_eV": 0.62}}, "structure": {"cell": {"a": 3.107, "c": 4.979}, "sites": [["Al", "2b", "1/3", "2/3", 0], ["N", "2b", "1/3", "2/3", 0.3816]], "relaxed_in": "r²SCAN", "starting_structure": "a measured one from the Crystallography Open Database"}, "ground_state": {"method": "r²SCAN", "program": "our DFT code", "energy_above_hull_meV_per_atom": 0, "magnetic_order": "none"}, "notes_on_the_results": {"notes": ["VASP then relaxed the perfect cell and five of the defect's structures in HSE06, on the same lattice. The perfect cell's atoms hardly moved. The valence-band top is the perfect cell's highest level, moved by r²SCAN's step from its k-point to the true top, and the gap of 5.6 eV is HSE06's by our DFT code.", "With r²SCAN, VASP also relaxed the states that are stable or nearly so in a larger supercell, of 156 atoms whose images lie 12.3 Å apart, and corrected them likewise. That changed their energies by −0.03 eV at +1, −0.02 eV at 0 and −0.03 eV at −1. HSE06 wasn't run in that cell, and its energies at those charges are given the same changes.", "As the Fermi level rises through the gap, the defect's charge goes from +1 to 0, then −1. (+1/0) lies 4.58 eV above the valence-band top and 1.02 eV below the conduction-band bottom. (0/−1) lies 5.22 eV above the valence-band top and 0.38 eV below the conduction-band bottom.", "Counting from the valence-band top, the study from r²SCAN's energies, in the same gap, has (+1/0) at 4.73 eV; (0/−1) at 5.30 eV.", "At a charge of +1, it has 4 N at 2.03 to 2.07 Å, where Al had 4 N at 1.89 Å. At a charge of 0, with one unpaired electron and 89% of the atoms' spin on one Zr, it has 4 N at 2.04 to 2.22 Å, where Al had 4 N at 1.89 Å. At a charge of −1, with two unpaired electrons and 89% of the atoms' spin on one Zr, it has 4 N at 2.13 to 2.34 Å, where Al had 4 N at 1.89 Å, and lies 0.4 Å off the site.", "The defect's own relaxation in HSE06 gained 0.00 eV at +1, 0.01 eV at 0, 0.03 eV at −1, 0.03 eV at −2 and 0.01 eV at −3.", "At a charge of 0 the defect can capture a hole from the valence-band top, which frees 4.58 eV. The atoms then move, by 1.7 amu^½ Å in mass-weighted distance, and give 0.78 eV to phonons, so the emission peaks at 3.80 eV. Of that relaxation, 0.26 eV is the correction for the cell's size, mostly for the ions' polarisation beyond it. The motion and its forces are only those within the cell. By the forces that set off that motion, the phonons' mean energy is 80 meV, and so the Huang–Rhys factor is 9.7. That makes the band 0.59 eV wide at half its height in the cold, and 0.62 eV at 300 K. The two states' parabolas cross 4.6 eV up, which is the classical barrier to capture without light. Any error in HSE06's gap passes into these energies. Stiff modes rule the phonons' mean energy, so the Huang–Rhys factor is a lower bound. In our one test, HSE06 put the emission of C in GaN 0.6 eV too low.", "HSE06 often makes so wide a gap too narrow, by a few tenths of an eV or, in the widest, by over 2 eV, so levels may lie further from one edge or both than is given, and one just inside the true gap may be missed.", "The remaining notes are on the crystal's structure and ground state.", "Only estimates put some other structures of this formula higher, so one may still be lower. They rest partly on a stored DFT result in our DFT code's r²SCAN, and partly on structures that a learned potential relaxed, and DFT didn't."]}, "run_times": {"this_property": ["Our DFT code, r²SCAN single point (4 atoms, 320 k-points): 4 s on 4 vCPUs (AMD EPYC).", "Our DFT code, HSE06 single point (4 atoms, 144 k-points): 3 s on 16 vCPUs (AMD EPYC).", "Our DFT code, r²SCAN single point with band energies (4 atoms, 600 k-points, bands at 4 k-points): 4 s on 4 vCPUs (AMD EPYC).", "Our DFT code, r²SCAN DFPT Γ-point phonons, permittivity and Born charges with their ground state (4 atoms, 320 k-points, 320-point k-mesh for the density and further k-points of its own for the field's response): 8 s on 4 vCPUs (Intel Xeon).", "pydefect, finite-size charge corrections, 29 runs: 2 to 4 s each on 4 vCPUs, summing to 62 s.", "Its runs, timed or not, include those on the perfect crystal, and the semilocal search for the defect's structures."]}}